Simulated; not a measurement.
{"subject": "A step of wet etching: the Si–O bond of SiF₃–OSn(OH)₃, attacked in water by HF with H₃O⁺, with 3 further water molecules", "context": "The cluster is a free molecule that stands for one site of a silicate of Sn, with no lattice to hold it. A metal starts with at most four neighbours here, fewer than it has in many solids, and so may react far more easily than its film. Its levels include its uptake of water, which is taken to be fast, so they aren't like for like with a nonmetal's. It can take up only the case's own few waters, which it shares with any second metal, so it may still have too few. The etchant is met in acidified HF. Clusters and etchants are crossed systematically, so this needn't be a workable etch, and one step's rate isn't a film's etch rate.", "cluster_smiles": "[OH][Sn]([OH])([OH])[O:2][Si:1](F)(F)F", "etchant_smiles": "[FH:3].[OH3+]", "numbered_atoms": "1 is the centre, 2 leaves it, and 3 or an atom like it attacks. Protons on N, O, S and halogens are free to move, so the names are of the starting forms.", "total_charge": 1, "method": {"search": "A learned potential (OrbMol-v2), with a correction for the solvent that we fitted to DFT, searched at random for the complexes, intermediates and saddles, with protons passing directly or by way of the other molecules. It kept only paths on which the named etchant breaks the named bond, though a water may bind the centre too, and which leave the cluster's other bonds whole. So an attack by another of the molecules, on another bond or on a capping group may be faster. It also left out structures with a further bridge to a metal, which can be much lower. Most of that search ran on a quicker network that we taught to copy the potential, which then refined the lowest. A second search tried more of the waters on each metal, and other ways of sharing them and their protons, at the minima and saddles of the likelier paths, and a third did so again at those that then seemed to decide the barrier. DFT converged those that seemed clearly lower, and ωB97M-V chose among them. B3LYP-D4 binds each of a metal's ligands about 10 kJ/mol more weakly than ωB97M-V. That, and its liking for H₃O⁺, were then allowed for in choosing those forms, the paths and the side wells. All structures are closed shells, so no path by way of radicals, or of the solid's own electrons and holes, was searched.", "structures_and_vibrations": "B3LYP-D4 in PySCF, in a C-PCM continuum of water with SMD's radii (but at least 2 Å for metals), then converged the lowest candidates, followed each saddle downhill to both its ends by relaxations in short steps, and gave the vibrations, by differences of its forces. Its basis is def2-SVP on H to F, and def2-TZVP on heavier atoms without the main groups' f functions, with diffuse functions on N, chalcogens and halogens. Every structure, vibration and energy here is from DFT or beyond. ", "energies": "Final energies are single points by PySCF, in the def2-TZVPD basis with density fitting, in SMD's continuum of water at 25 °C, with SMD18's radii for Br and I and at least 2 Å for each metal. Elements past Kr have def2's scalar-relativistic core potentials, and there is no other relativity, no spin–orbit coupling and no counterpoise correction. The second continuum is C-PCM, with 1.2 times the van der Waals radii (1.32 Å for H, and at least 2.4 Å for metals) and no surface tensions. The values in a vacuum are on the same structures. There most ions with two or more negative charges don't bind their last electrons, which only the basis holds in. CCSD(T) is a composite estimate of its basis limit in a vacuum, with ωB97M-V's solvation energy added: Hartree–Fock in quadruple zeta, MP2's correlation extrapolated from triple and quadruple zeta (both by PySCF), and Psi4's DLPNO-CCSD(T) less its local MP2 in triple zeta, with its normal cut-offs, but for a tight one on pairs and looser ones on triples. The bases are jun-cc-pV(n+d)Z for H, B to F and Al to Cl, cc-pwCVnZ for the d block, and aug-cc-pwCVnZ less its highest diffuse shell for the heavier p block, with core potentials from Cu on. The d block's outer cores and the heavier p block's d shells are correlated, and other cores are frozen. On 14 small reactions of ours, the local approximation was 0.014 eV (0.6% of their mean size) from canonical CCSD(T) on average, and at most 0.04 eV (3%), and bound every complex a little too weakly.", "charges_and_bond_orders": "Charges, Wiberg's bond orders (both in intrinsic atomic orbitals) and frontier levels are ωB97M-V's in SMD. Atoms are numbered by their lines in that point's own structure, and angles are in degrees.", "free_energies": "A free energy adds to each method's energy the zero-point and thermal terms of a rigid rotor and harmonic oscillator, with Grimme's free-rotor entropy for soft modes, at 1 mol/L. Each state is the lowest arrangement that was found for it, with no symmetry number or entropy of conformers, so values are for one bond. Changes of conformer and of hydrogen bonds, the moves of protons away from an intermediate's centre or within the reactants' and products' complexes, and a metal's uptake of water are all taken to be fast.", "barriers_and_rates": "The barrier is the largest rise in free energy along the path, from the separate reactants, their complex, or any intermediate that is reached before that rise's top. B3LYP-D4, with estimated thermal terms, judges which minima off the path are so reached. But where such a minimum seemed deep enough to raise the barrier, and its way in lay within about 30 kJ/mol of that top, ωB97M-V at 25 °C settles it for all methods. Every method's barrier is along the path that is lowest by ωB97M-V, which needn't be its own lowest. Rates are Eyring's, with no tunnelling or recrossing. The continuum is that of pure water at 25 °C at every temperature, which is a rough stand-in for a hot or concentrated bath, and its own entropy is counted in the energy. Bringing molecules together costs a gas's entropy here, so a barrier from the separate reactants probably grows too fast with temperature, by roughly 15 kJ/mol in 100 K, and these rates give no reliable activation energy."}, "known_errors": "These calculations missed their check against measurements, in every method. On 31 measured rates of molecules in water, ωB97M-V's barriers are 13 kJ/mol (17%) off on average, which is over a hundredfold in rate. It orders 49 of 53 clearly different pairs of molecules' rates rightly, but its differences are about as far off as the measured ones are large. Against 19 etch rates of Si, Ge and their compounds, each taken as one site's barrier, it's 27 kJ/mol (30%) off, and orders only 16 of 21 clear pairs rightly, so it doesn't predict selectivities. Its 22 activation energies are 30 kJ/mol (51%) too low on average. No molecule tested an oxidation, fluoride's attack on Si, or any bond of Si or Ge but Si–O, and nothing tested HfO₂, ZrO₂, a low-k film or any III–V compound but AlN. For Si–O bonds, ωB97M-V's barriers are 13 kJ/mol (19%) too high on average for four methylsiloxanes with H₃O⁺ and OH⁻, but 30 (30%) too low against six etch rates of silica. In our own tests, three new searches in place of the one, with an earlier and less thorough way of following them up, moved 102 barriers by 4 kJ/mol (6%) on average, 13 of them by over 10, and by at most 26. Converging and vibrating the structures again in a triple-zeta basis on every atom moved 21 smaller cases' barriers by 1.2 kJ/mol (1.4%) on average, and by at most 4. The forces leave out the grid's response. Adding it, on a finer grid, moved 34 structures' free energies by 0.3 kJ/mol on average (0.4% of a typical barrier), and by at most 3.", "separate_reactants": {"about": "The zero of every level is the cluster alone at 1 mol/L, and the etchant together with its waters at 1 mol/L, each in the continuum. That leaves out the coming together of HF and H₃O⁺ from a dilute bath, whose free energy is +21 kJ/mol by ωB97M-V at 1 mol/L, from three waters round each. Its metal has taken up no more water there, so the other levels include any that it then binds.", "cluster": {"centre": "Si6", "centre's_charge": 2.13, "centre's_neighbours": [{"atoms": "Si6–O5", "group": "O(Sn), which leaves", "length_ang": 1.573, "bond_order": 0.87, "charge": -1.03, "hydrogen_bonds_accepted": 0}, {"atoms": "Si6–F7", "group": "F", "length_ang": 1.59, "bond_order": 0.65, "charge": -0.57, "hydrogen_bonds_accepted": 0, "angle_from_the_leaving_atom": 112}, {"atoms": "Si6–F8", "group": "F", "length_ang": 1.59, "bond_order": 0.65, "charge": -0.57, "hydrogen_bonds_accepted": 0, "angle_from_the_leaving_atom": 113}, {"atoms": "Si6–F9", "group": "F", "length_ang": 1.591, "bond_order": 0.65, "charge": -0.57, "hydrogen_bonds_accepted": 0, "angle_from_the_leaving_atom": 113}], "highest_filled_eV": -11.741, "lowest_empty_eV": -0.347, "imaginary_modes_counted_as_real_per_cm": ["26i"]}, "etchant_with_its_waters": {"molecules": "HF + H₃O⁺ + 3 H₂O", "highest_filled_eV": -12.274, "imaginary_modes_counted_as_real_per_cm": ["30i"]}}, "mechanism": "associative: the centre takes a new group, and the bond breaks afterwards", "lowest_path_found": [{"point": "the reactants' complex", "molecules": "SiSnH₈O₆F₃⁺ + HF + 2 H₂O", "free_energy_at_25_C_kJ_per_mol": {"ωB97M-V": -64.6, "PBE0-D3(BJ)": -49.2, "r²SCAN-D4": -64.5, "LC-ωPBE-D3(BJ)": -58.9, "ωB97M-V in C-PCM": -65.6}, "energy_without_thermal_terms_by_ωB97M-V_kJ_per_mol": -141.9, "centre": "Si6", "centre's_charge": 2.1, "centre's_neighbours": [{"atoms": "Si6–O5", "group": "O(Sn), which leaves", "length_ang": 1.566, "bond_order": 0.89, "charge": -1.04, "hydrogen_bonds_accepted": 0}, {"atoms": "Si6–F7", "group": "F", "length_ang": 1.594, "bond_order": 0.64, "charge": -0.57, "hydrogen_bonds_accepted": 0, "angle_from_the_leaving_atom": 113}, {"atoms": "Si6–F8", "group": "F", "length_ang": 1.592, "bond_order": 0.64, "charge": -0.57, "hydrogen_bonds_accepted": 0, "angle_from_the_leaving_atom": 115}, {"atoms": "Si6–F9", "group": "F", "length_ang": 1.592, "bond_order": 0.65, "charge": -0.57, "hydrogen_bonds_accepted": 0, "angle_from_the_leaving_atom": 112}], "imaginary_modes_counted_as_real_per_cm": ["21i", "6i"]}, {"point": "saddle 1", "what": "Between the two ends of its descents, Si6–F10 forms and H23 moves from F10 to O12.", "unstable_mode_per_cm": "287i", "that_mode_mostly_changes": ["F10–H23", "O12–H23", "Si6–F10"], "free_energy_at_25_C_kJ_per_mol": {"ωB97M-V": -42.6, "PBE0-D3(BJ)": -23.5, "r²SCAN-D4": -43.6, "LC-ωPBE-D3(BJ)": -35.6, "ωB97M-V in C-PCM": -40.5}, "energy_without_thermal_terms_by_ωB97M-V_kJ_per_mol": -123.2, "centre": "Si6", "centre's_charge": 2.06, "centre's_neighbours": [{"atoms": "Si6–O5", "group": "O(Sn), which leaves", "length_ang": 1.582, "bond_order": 0.85, "charge": -1.03, "hydrogen_bonds_accepted": 0}, {"atoms": "Si6–F7", "group": "F", "length_ang": 1.598, "bond_order": 0.64, "charge": -0.57, "hydrogen_bonds_accepted": 0, "angle_from_the_leaving_atom": 119}, {"atoms": "Si6–F8", "group": "F", "length_ang": 1.64, "bond_order": 0.57, "charge": -0.6, "hydrogen_bonds_accepted": 1, "angle_from_the_leaving_atom": 101}, {"atoms": "Si6–F9", "group": "F", "length_ang": 1.599, "bond_order": 0.64, "charge": -0.57, "hydrogen_bonds_accepted": 0, "angle_from_the_leaving_atom": 121}, {"atoms": "Si6–F10", "group": "F", "length_ang": 2.267, "bond_order": 0.2, "charge": -0.6, "hydrogen_bonds_accepted": 1, "angle_from_the_leaving_atom": 85}], "other_changing_bonds": [{"atoms": "F10–H23", "length_ang": 1.19, "bond_order": 0.36}, {"atoms": "O12–H23", "length_ang": 1.16, "bond_order": 0.47}]}, {"point": "intermediate 1", "what": "an adduct", "molecules": "SiSnH₉O₆F₄⁺ + 2 H₂O", "free_energy_at_25_C_kJ_per_mol": {"ωB97M-V": -68.3, "PBE0-D3(BJ)": -46.7, "r²SCAN-D4": -65.6, "LC-ωPBE-D3(BJ)": -60.2, "ωB97M-V in C-PCM": -59.9}, "energy_without_thermal_terms_by_ωB97M-V_kJ_per_mol": -159.6, "centre": "Si6", "centre's_charge": 2.03, "centre's_neighbours": [{"atoms": "Si6–O5", "group": "O(Sn), which leaves", "length_ang": 1.627, "bond_order": 0.75, "charge": -1.03, "hydrogen_bonds_accepted": 0}, {"atoms": "Si6–F7", "group": "F", "length_ang": 1.63, "bond_order": 0.6, "charge": -0.6, "hydrogen_bonds_accepted": 0, "angle_from_the_leaving_atom": 120}, {"atoms": "Si6–F8", "group": "F", "length_ang": 1.715, "bond_order": 0.49, "charge": -0.62, "hydrogen_bonds_accepted": 1, "angle_from_the_leaving_atom": 91}, {"atoms": "Si6–F9", "group": "F", "length_ang": 1.631, "bond_order": 0.6, "charge": -0.6, "hydrogen_bonds_accepted": 0, "angle_from_the_leaving_atom": 122}, {"atoms": "Si6–F10", "group": "F", "length_ang": 1.739, "bond_order": 0.47, "charge": -0.61, "hydrogen_bonds_accepted": 1, "angle_from_the_leaving_atom": 94}]}, {"point": "saddle 2", "what": "Between the two ends of its descents, H21 moves from O13 to O5.", "unstable_mode_per_cm": "529i", "that_mode_mostly_changes": ["O5–H21", "O13–H21"], "free_energy_at_25_C_kJ_per_mol": {"ωB97M-V": -48.2, "PBE0-D3(BJ)": -26.8, "r²SCAN-D4": -50.5, "LC-ωPBE-D3(BJ)": -37.6, "ωB97M-V in C-PCM": -37.2}, "energy_without_thermal_terms_by_ωB97M-V_kJ_per_mol": -133.3, "centre": "Si6", "centre's_charge": 2.05, "centre's_neighbours": [{"atoms": "Si6–O5", "group": "O(Sn), which leaves", "length_ang": 1.678, "bond_order": 0.66, "charge": -0.92, "hydrogen_bonds_accepted": 1}, {"atoms": "Si6–F7", "group": "F", "length_ang": 1.675, "bond_order": 0.54, "charge": -0.64, "hydrogen_bonds_accepted": 0, "angle_from_the_leaving_atom": 91}, {"atoms": "Si6–F8", "group": "F", "length_ang": 1.629, "bond_order": 0.6, "charge": -0.6, "hydrogen_bonds_accepted": 0, "angle_from_the_leaving_atom": 121}, {"atoms": "Si6–F9", "group": "F", "length_ang": 1.715, "bond_order": 0.48, "charge": -0.61, "hydrogen_bonds_accepted": 2, "angle_from_the_leaving_atom": 90}, {"atoms": "Si6–F10", "group": "F", "length_ang": 1.629, "bond_order": 0.61, "charge": -0.6, "hydrogen_bonds_accepted": 0, "angle_from_the_leaving_atom": 121}], "other_changing_bonds": [{"atoms": "O5–H21", "length_ang": 1.221, "bond_order": 0.4}, {"atoms": "O13–H21", "length_ang": 1.202, "bond_order": 0.42}]}, {"point": "intermediate 2", "what": "an adduct", "molecules": "SiSnH₉O₆F₄⁺ + 2 H₂O", "free_energy_at_25_C_kJ_per_mol": {"ωB97M-V": -60.1, "PBE0-D3(BJ)": -37.0, "r²SCAN-D4": -57.6, "LC-ωPBE-D3(BJ)": -49.7, "ωB97M-V in C-PCM": -52.7}, "energy_without_thermal_terms_by_ωB97M-V_kJ_per_mol": -146.4, "centre": "Si6", "centre's_charge": 2.07, "centre's_neighbours": [{"atoms": "Si6–O5", "group": "OH(Sn), which leaves", "length_ang": 1.698, "bond_order": 0.61, "charge": -0.86, "hydrogen_bonds_accepted": 0}, {"atoms": "Si6–F7", "group": "F", "length_ang": 1.624, "bond_order": 0.61, "charge": -0.59, "hydrogen_bonds_accepted": 0, "angle_from_the_leaving_atom": 121}, {"atoms": "Si6–F8", "group": "F", "length_ang": 1.625, "bond_order": 0.61, "charge": -0.59, "hydrogen_bonds_accepted": 0, "angle_from_the_leaving_atom": 121}, {"atoms": "Si6–F9", "group": "F", "length_ang": 1.669, "bond_order": 0.54, "charge": -0.63, "hydrogen_bonds_accepted": 0, "angle_from_the_leaving_atom": 90}, {"atoms": "Si6–F10", "group": "F", "length_ang": 1.702, "bond_order": 0.5, "charge": -0.61, "hydrogen_bonds_accepted": 2, "angle_from_the_leaving_atom": 89}]}, {"point": "saddle 3", "what": "Between the two ends of its descents, Si6–O13 forms.", "unstable_mode_per_cm": "63i", "that_mode_mostly_changes": ["Si6–O13"], "free_energy_at_25_C_kJ_per_mol": {"ωB97M-V": -49.2, "PBE0-D3(BJ)": -25.4, "r²SCAN-D4": -45.5, "LC-ωPBE-D3(BJ)": -38.2, "ωB97M-V in C-PCM": -47.0}, "energy_without_thermal_terms_by_ωB97M-V_kJ_per_mol": -134.5, "centre": "Si6", "centre's_charge": 2.06, "centre's_neighbours": [{"atoms": "Si6–O5", "group": "OH(Sn), which leaves", "length_ang": 1.732, "bond_order": 0.57, "charge": -0.82, "hydrogen_bonds_accepted": 0}, {"atoms": "Si6–F7", "group": "F", "length_ang": 1.665, "bond_order": 0.55, "charge": -0.62, "hydrogen_bonds_accepted": 0, "angle_from_the_leaving_atom": 87}, {"atoms": "Si6–F8", "group": "F", "length_ang": 1.629, "bond_order": 0.61, "charge": -0.59, "hydrogen_bonds_accepted": 0, "angle_from_the_leaving_atom": 140}, {"atoms": "Si6–F9", "group": "F", "length_ang": 1.628, "bond_order": 0.59, "charge": -0.58, "hydrogen_bonds_accepted": 1, "angle_from_the_leaving_atom": 109}, {"atoms": "Si6–F10", "group": "F", "length_ang": 1.67, "bond_order": 0.53, "charge": -0.6, "hydrogen_bonds_accepted": 1, "angle_from_the_leaving_atom": 87}, {"atoms": "Si6–O13", "group": "OH₂", "length_ang": 3.172, "bond_order": 0.03, "charge": -0.71, "hydrogen_bonds_accepted": 1, "angle_from_the_leaving_atom": 69}]}, {"point": "intermediate 3", "what": "an adduct", "molecules": "SiSnH₁₁O₇F₄⁺ + H₂O", "free_energy_at_25_C_kJ_per_mol": {"ωB97M-V": -75.2, "PBE0-D3(BJ)": -48.5, "r²SCAN-D4": -71.7, "LC-ωPBE-D3(BJ)": -66.7, "ωB97M-V in C-PCM": -64.3}, "energy_without_thermal_terms_by_ωB97M-V_kJ_per_mol": -170.4, "centre": "Si6", "centre's_charge": 2.0, "centre's_neighbours": [{"atoms": "Si6–O5", "group": "OH(Sn), which leaves", "length_ang": 1.845, "bond_order": 0.44, "charge": -0.83, "hydrogen_bonds_accepted": 0}, {"atoms": "Si6–F7", "group": "F", "length_ang": 1.696, "bond_order": 0.49, "charge": -0.6, "hydrogen_bonds_accepted": 1, "angle_from_the_leaving_atom": 87}, {"atoms": "Si6–F8", "group": "F", "length_ang": 1.663, "bond_order": 0.55, "charge": -0.63, "hydrogen_bonds_accepted": 0, "angle_from_the_leaving_atom": 89}, {"atoms": "Si6–F9", "group": "F", "length_ang": 1.662, "bond_order": 0.55, "charge": -0.63, "hydrogen_bonds_accepted": 0, "angle_from_the_leaving_atom": 177}, {"atoms": "Si6–F10", "group": "F", "length_ang": 1.695, "bond_order": 0.51, "charge": -0.61, "hydrogen_bonds_accepted": 1, "angle_from_the_leaving_atom": 87}, {"atoms": "Si6–O13", "group": "OH₂", "length_ang": 1.881, "bond_order": 0.41, "charge": -0.7, "hydrogen_bonds_accepted": 0, "angle_from_the_leaving_atom": 89}]}, {"point": "saddle 4", "what": "Between the two ends of its descents, Si6–O5 breaks and H19 moves from O13 to O4.", "unstable_mode_per_cm": "55i", "that_mode_mostly_changes": ["O5–Si6"], "free_energy_at_25_C_kJ_per_mol": {"ωB97M-V": -44.7, "PBE0-D3(BJ)": -19.3, "r²SCAN-D4": -41.1, "LC-ωPBE-D3(BJ)": -31.7, "ωB97M-V in C-PCM": -34.8}, "energy_without_thermal_terms_by_ωB97M-V_kJ_per_mol": -138.2, "centre": "Si6", "centre's_charge": 2.04, "centre's_neighbours": [{"atoms": "Si6–O5", "group": "OH(Sn), which leaves", "length_ang": 2.762, "bond_order": 0.08, "charge": -0.88, "hydrogen_bonds_accepted": 0}, {"atoms": "Si6–F7", "group": "F", "length_ang": 1.648, "bond_order": 0.58, "charge": -0.61, "hydrogen_bonds_accepted": 0, "angle_from_the_leaving_atom": 73}, {"atoms": "Si6–F8", "group": "F", "length_ang": 1.705, "bond_order": 0.49, "charge": -0.6, "hydrogen_bonds_accepted": 1, "angle_from_the_leaving_atom": 85}, {"atoms": "Si6–F9", "group": "F", "length_ang": 1.629, "bond_order": 0.59, "charge": -0.61, "hydrogen_bonds_accepted": 0, "angle_from_the_leaving_atom": 177}, {"atoms": "Si6–F10", "group": "F", "length_ang": 1.674, "bond_order": 0.54, "charge": -0.63, "hydrogen_bonds_accepted": 0, "angle_from_the_leaving_atom": 84}, {"atoms": "Si6–O13", "group": "OH", "length_ang": 1.702, "bond_order": 0.63, "charge": -0.86, "hydrogen_bonds_accepted": 1, "angle_from_the_leaving_atom": 77}], "other_changing_bonds": [{"atoms": "O4–H19", "length_ang": 1.028, "bond_order": 0.65}, {"atoms": "O13–H19", "length_ang": 1.531, "bond_order": 0.18}]}, {"point": "the products' complex", "molecules": "SnH₁₀O₆²⁺ + SiHOF₄⁻ + H₂O", "free_energy_at_25_C_kJ_per_mol": {"ωB97M-V": -59.4, "PBE0-D3(BJ)": -37.2, "r²SCAN-D4": -55.1, "LC-ωPBE-D3(BJ)": -47.8, "ωB97M-V in C-PCM": -44.2}, "energy_without_thermal_terms_by_ωB97M-V_kJ_per_mol": -150.6, "centre": "Si6", "centre's_charge": 2.06, "centre's_neighbours": [{"atoms": "Si6–O5", "group": "OH(Sn), which leaves", "length_ang": 3.796, "bond_order": 0, "charge": -0.92, "hydrogen_bonds_accepted": 0}, {"atoms": "Si6–F7", "group": "F", "length_ang": 1.677, "bond_order": 0.54, "charge": -0.64, "hydrogen_bonds_accepted": 0}, {"atoms": "Si6–F8", "group": "F", "length_ang": 1.639, "bond_order": 0.58, "charge": -0.59, "hydrogen_bonds_accepted": 1}, {"atoms": "Si6–F9", "group": "F", "length_ang": 1.714, "bond_order": 0.48, "charge": -0.6, "hydrogen_bonds_accepted": 1}, {"atoms": "Si6–F10", "group": "F", "length_ang": 1.626, "bond_order": 0.61, "charge": -0.59, "hydrogen_bonds_accepted": 0}, {"atoms": "Si6–O13", "group": "OH", "length_ang": 1.671, "bond_order": 0.68, "charge": -0.86, "hydrogen_bonds_accepted": 1}]}], "barrier": {"at_25_C_kJ_per_mol": {"ωB97M-V": 30.5, "PBE0-D3(BJ)": 30.0, "r²SCAN-D4": 30.6, "LC-ωPBE-D3(BJ)": 35.0, "ωB97M-V in C-PCM": 30.8}, "range_over_the_methods_kJ_per_mol": 5.0, "that_range_as_percent_of_ωB97M-V's_barrier": 16, "by_ωB97M-V_it_runs": "from intermediate 3 to saddle 4", "its_parts_by_ωB97M-V_kJ_per_mol": {"energy_in_a_vacuum": 43.2, "the_continuum": -11.0, "zero_point_energy": -0.7, "thermal_enthalpy": -0.5, "minus_T_times_entropy": -0.4}, "the_same_rise_by_the_structures'_B3LYP-D4_kJ_per_mol": 25.0}, "rates": [{"celsius": 25, "barrier_by_ωB97M-V_kJ_per_mol": 30.5, "log10_of_the_rate_per_second_with_1_mol_per_L_of_etchant_with_its_parts_together": {"ωB97M-V": 7.5, "PBE0-D3(BJ)": 7.5, "r²SCAN-D4": 7.4, "LC-ωPBE-D3(BJ)": 6.7, "ωB97M-V in C-PCM": 7.4}}, {"celsius": 80, "barrier_by_ωB97M-V_kJ_per_mol": 30.6, "log10_of_the_rate_per_second_with_1_mol_per_L_of_etchant_with_its_parts_together": {"ωB97M-V": 8.3, "PBE0-D3(BJ)": 8.2, "r²SCAN-D4": 8.3, "LC-ωPBE-D3(BJ)": 7.7, "ωB97M-V in C-PCM": 8.1}}], "other_minima": [{"point": "intermediate 4", "what": "an adduct", "molecules": "SiSnH₁₀O₇F₄ + H₃O⁺", "free_energy_at_25_C_kJ_per_mol": {"ωB97M-V": -47.4, "PBE0-D3(BJ)": -23.3, "r²SCAN-D4": -49.1, "LC-ωPBE-D3(BJ)": -41.0, "ωB97M-V in C-PCM": -24.0}, "energy_without_thermal_terms_by_ωB97M-V_kJ_per_mol": -146.1, "centre": "Si6", "centre's_charge": 1.98, "centre's_neighbours": [{"atoms": "Si6–O5", "group": "OH(Sn), which leaves", "length_ang": 1.861, "bond_order": 0.42, "charge": -0.83, "hydrogen_bonds_accepted": 0}, {"atoms": "Si6–F7", "group": "F", "length_ang": 1.68, "bond_order": 0.54, "charge": -0.64, "hydrogen_bonds_accepted": 0, "angle_from_the_leaving_atom": 90}, {"atoms": "Si6–F8", "group": "F", "length_ang": 1.685, "bond_order": 0.52, "charge": -0.64, "hydrogen_bonds_accepted": 0, "angle_from_the_leaving_atom": 88}, {"atoms": "Si6–F9", "group": "F", "length_ang": 1.726, "bond_order": 0.47, "charge": -0.61, "hydrogen_bonds_accepted": 1, "angle_from_the_leaving_atom": 87}, {"atoms": "Si6–F10", "group": "F", "length_ang": 1.673, "bond_order": 0.54, "charge": -0.63, "hydrogen_bonds_accepted": 0, "angle_from_the_leaving_atom": 176}, {"atoms": "Si6–O13", "group": "OH", "length_ang": 1.809, "bond_order": 0.48, "charge": -0.8, "hydrogen_bonds_accepted": 2, "angle_from_the_leaving_atom": 86}]}], "ways_into_side_wells": [{"from": "intermediate 3", "to": "intermediate 4", "point": "saddle 5", "what": "Between the two ends of its descents, H17 moves from O13 to O4 and H21 moves from O12 to O11.", "unstable_mode_per_cm": "599i", "that_mode_mostly_changes": ["O12–H21", "O11–H21"], "free_energy_at_25_C_kJ_per_mol": {"ωB97M-V": -55.8, "PBE0-D3(BJ)": -33.3, "r²SCAN-D4": -59.9, "LC-ωPBE-D3(BJ)": -51.3, "ωB97M-V in C-PCM": -33.4}, "energy_without_thermal_terms_by_ωB97M-V_kJ_per_mol": -144.1, "note": "By ωB97M-V, with the thermal terms, it lies under a neighbouring minimum, and so is no barrier from that side.", "centre": "Si6", "centre's_charge": 1.98, "centre's_neighbours": [{"atoms": "Si6–O5", "group": "OH(Sn), which leaves", "length_ang": 1.869, "bond_order": 0.42, "charge": -0.83, "hydrogen_bonds_accepted": 0}, {"atoms": "Si6–F7", "group": "F", "length_ang": 1.681, "bond_order": 0.54, "charge": -0.64, "hydrogen_bonds_accepted": 0, "angle_from_the_leaving_atom": 89}, {"atoms": "Si6–F8", "group": "F", "length_ang": 1.685, "bond_order": 0.52, "charge": -0.64, "hydrogen_bonds_accepted": 0, "angle_from_the_leaving_atom": 88}, {"atoms": "Si6–F9", "group": "F", "length_ang": 1.73, "bond_order": 0.46, "charge": -0.61, "hydrogen_bonds_accepted": 1, "angle_from_the_leaving_atom": 87}, {"atoms": "Si6–F10", "group": "F", "length_ang": 1.673, "bond_order": 0.54, "charge": -0.63, "hydrogen_bonds_accepted": 0, "angle_from_the_leaving_atom": 177}, {"atoms": "Si6–O13", "group": "OH", "length_ang": 1.799, "bond_order": 0.49, "charge": -0.81, "hydrogen_bonds_accepted": 2, "angle_from_the_leaving_atom": 86}], "other_changing_bonds": [{"atoms": "O4–H17", "length_ang": 1.055, "bond_order": 0.6}, {"atoms": "O11–H21", "length_ang": 1.204, "bond_order": 0.42}, {"atoms": "O12–H21", "length_ang": 1.219, "bond_order": 0.41}, {"atoms": "O13–H17", "length_ang": 1.451, "bond_order": 0.23}]}], "net_reaction": {"about": "That bond's reaction with the neutral reagent, between separate molecules in the continuum with no explicit water, each at 1 mol/L but for water, which is pure. Against eight measured equilibria, ωB97M-V's net reactions are 28 kJ/mol (109%) too favourable for the four in which HF replaces a borate's OH, and 6 (47%) off on average for the rest. Against the NBS tables (Wagman et al., J. Phys. Chem. Ref. Data 11, Suppl. 2, 1982), ωB97M-V in SMD hydrates a lone HF 14 kJ/mol (43%) too weakly, and a water 4 kJ/mol (16%) too strongly, which by itself makes the side with HF too high.", "smiles": "F + [OH][Sn]([OH])([OH])[O][Si](F)(F)F >> F[Si](F)(F)F + [OH][Sn]([OH])([OH])[OH]", "free_energy_at_25_C_kJ_per_mol": {"ωB97M-V": -10.5, "PBE0-D3(BJ)": -10.0, "r²SCAN-D4": -16.0, "LC-ωPBE-D3(BJ)": -6.0, "CCSD(T)": -12.8, "ωB97M-V in C-PCM": -9.4}, "energy_without_thermal_terms_by_ωB97M-V_kJ_per_mol": 2.0}, "other_saddles_or_held_points": {"about": "These are the structures' own B3LYP-D4 energies, with no thermal terms, above the reactants' complex. None is on the paths above.", "list": [{"between": ["intermediate 3", "an adduct"], "is_a_saddle": true, "energy_kJ_per_mol": 34.8, "changing_bonds_ang": ["O–H 1.57", "O–H 1.03", "O–H 1.10", "O–H 1.36"]}, {"between": ["intermediate 1", "an adduct"], "is_a_saddle": true, "energy_kJ_per_mol": 40.5, "changing_bonds_ang": ["Si–O 2.89"]}, {"between": ["intermediate 1", "a side reaction's product"], "is_a_saddle": true, "energy_kJ_per_mol": 55.1, "changing_bonds_ang": ["Si–F 2.31", "F–H 1.18", "O–H 1.16"]}]}, "starts_in_the_search": 9839, "series": ["SiF₃ bound to a metal through O, in which what changes is the group that leaves", "SiF₃–OSn(OH)₃ with each etchant"], "structures_ang": {"the separate cluster": ["O 2.213 0.956 -1.183", "Sn 0.502 0.003 -1.011", "O 0.722 -1.949 -1.141", "O -1.029 0.568 -2.116", "O 0.092 0.441 0.887", "Si -0.738 0.092 2.177", "F -1.473 1.366 2.779", "F 0.172 -0.476 3.351", "F -1.869 -0.999 1.928", "H 2.603 0.844 -2.068", "H -0.103 -2.384 -1.420", "H -1.092 1.538 -2.183"], "the reactants' complex": ["O 2.363 1.711 0.706", "Sn 0.824 0.533 0.251", "O 0.479 1.466 -1.695", "O -0.578 2.037 1.013", "O -0.811 -0.569 -0.168", "Si -1.558 -1.403 -1.263", "F -2.848 -0.656 -1.830", "F -0.683 -1.754 -2.547", "F -2.094 -2.794 -0.707", "F 1.343 -3.194 -0.308", "O -1.828 2.717 -1.241", "O 1.994 -0.906 -0.590", "O 0.269 -2.836 2.167", "O 0.691 -0.325 2.201", "H 2.064 2.551 1.091", "H 1.207 2.024 -2.022", "H -1.207 2.370 0.312", "H -1.993 3.648 -1.466", "H -2.630 2.234 -1.500", "H -1.115 1.743 1.770", "H -0.681 -3.035 2.172", "H 2.945 -0.766 -0.452", "H 1.656 -2.216 -0.434", "H 0.507 -1.344 2.221", "H -0.359 2.010 -1.737", "H 1.452 -0.147 2.781", "H 0.590 -3.101 1.276"], "saddle 1": ["O 2.695 1.055 1.418", "Sn 1.291 0.144 0.352", "O 2.493 0.433 -1.459", "O 0.481 2.093 -0.035", "O -0.124 -0.455 -0.912", "Si -1.141 -1.549 -1.432", "F -0.823 -2.339 -2.784", "F -2.343 -0.599 -2.019", "F -2.028 -2.398 -0.408", "F 0.386 -3.053 -0.694", "O -2.054 1.964 -0.679", "O 1.997 -1.817 0.478", "O -2.434 0.536 1.648", "O -0.029 -0.163 1.997", "H 3.353 0.423 1.750", "H 2.266 -0.133 -2.220", "H -0.496 2.106 -0.300", "H -2.214 1.310 -1.384", "H -2.541 2.765 -0.932", "H 0.617 2.762 0.658", "H -2.431 1.076 0.822", "H 2.135 -2.142 1.384", "H 1.232 -2.498 -0.069", "H 0.277 0.209 2.843", "H 3.461 0.386 -1.350", "H -1.026 0.112 1.868", "H -3.000 -0.229 1.457"], "intermediate 1": ["O 2.343 1.484 1.666", "Sn 1.035 0.791 0.353", "O 2.692 0.906 -1.059", "O 0.512 2.803 -0.278", "O -0.027 0.115 -1.149", "Si -1.427 0.294 -1.957", "F -1.420 0.562 -3.565", "F -1.513 -1.392 -2.261", "F -2.875 0.209 -1.210", "F -1.475 2.016 -1.722", "O -0.442 -2.752 -0.143", "O 1.510 -1.270 0.733", "O -1.918 -1.420 1.745", "O -0.635 0.750 1.671", "H 1.970 1.507 2.563", "H 2.591 0.379 -1.873", "H -0.308 2.747 -0.840", "H -0.370 -3.712 -0.259", "H -0.775 -2.383 -0.992", "H 0.360 3.466 0.420", "H -1.479 -2.006 1.081", "H 1.738 -1.502 1.651", "H 0.799 -1.919 0.408", "H -0.462 1.043 2.583", "H 3.585 0.727 -0.711", "H -1.182 -0.143 1.715", "H -2.828 -1.301 1.430"], "saddle 2": ["O 1.792 0.535 0.396", "Sn 0.431 -0.232 -0.851", "O 0.230 -1.982 0.432", "O 2.147 -1.170 -1.912", "O -1.117 0.638 0.231", "Si -2.512 1.409 -0.292", "F -3.076 1.515 1.281", "F -3.829 0.554 -0.727", "F -1.965 1.316 -1.915", "F -2.561 3.031 -0.439", "O 1.433 -1.019 2.572", "O -0.620 -1.167 -2.247", "O -0.796 0.408 2.621", "O 0.698 1.500 -2.186", "H 2.644 0.688 -0.046", "H 0.487 -2.837 0.044", "H 2.867 -1.533 -1.364", "H 2.059 -1.308 3.253", "H 1.902 -0.404 1.959", "H 1.917 -1.853 -2.567", "H -0.980 0.521 1.438", "H -1.365 -0.607 -2.525", "H 0.709 -1.884 1.305", "H 0.019 -0.156 2.762", "H -1.544 -0.065 3.021", "H -0.179 1.861 -2.434", "H 1.211 2.239 -1.810"], "intermediate 2": ["O 2.069 0.477 -0.064", "Sn 0.525 -0.339 -0.995", "O 0.463 -1.965 0.409", "O 2.096 -1.376 -2.125", "O -0.919 0.791 0.102", "Si -2.366 1.565 -0.333", "F -3.751 0.725 -0.452", "F -2.386 3.147 -0.705", "F -2.667 1.908 1.273", "F -2.023 1.205 -1.961", "O 1.147 -1.437 2.872", "O -0.752 -1.355 -2.113", "O -0.108 0.982 2.480", "O 0.620 1.215 -2.557", "H 1.775 1.063 0.653", "H 0.740 -1.786 1.366", "H 2.890 -1.651 -1.631", "H 0.789 -2.052 3.533", "H 2.106 -1.416 3.026", "H 1.808 -2.143 -2.652", "H -0.640 0.868 1.110", "H -1.467 -0.772 -2.421", "H -0.373 -2.463 0.429", "H -0.817 1.124 3.126", "H 0.330 0.137 2.736", "H -0.274 1.563 -2.755", "H 1.184 1.984 -2.350"], "saddle 3": ["O 0.153 -2.316 1.309", "Sn 0.565 -1.076 -0.182", "O 2.138 -0.122 0.953", "O 0.988 -0.101 -1.848", "O -0.804 0.372 0.681", "Si -1.296 2.013 0.431", "F -2.370 1.795 1.686", "F -0.978 3.516 0.974", "F -2.436 2.052 -0.731", "F -0.020 2.150 -0.635", "O -2.666 -0.342 -2.372", "O -1.073 -2.002 -1.217", "O 1.249 1.874 2.320", "O 1.948 -2.583 -0.976", "H 0.795 -2.221 2.032", "H 2.894 0.181 0.418", "H 0.753 0.837 -1.732", "H -2.390 -0.152 -3.283", "H 1.729 2.702 2.159", "H -1.708 -1.347 -1.687", "H -1.619 -2.611 -0.689", "H -1.316 -0.072 1.382", "H 1.829 0.677 1.515", "H -2.653 0.519 -1.916", "H 1.282 1.745 3.281", "H 2.323 -3.222 -0.342", "H 2.681 -2.266 -1.534"], "intermediate 3": ["O 1.816 0.155 0.053", "Sn 0.384 -0.593 -1.139", "O 0.484 1.303 -2.235", "O -0.815 -1.419 -2.480", "O -1.076 0.295 0.080", "Si -1.257 1.828 1.091", "F -0.560 2.670 -0.206", "F -2.807 2.003 0.514", "F -1.339 3.192 2.036", "F -1.743 0.827 2.370", "O -0.464 -1.714 2.510", "O 0.362 -2.290 0.158", "O 0.510 1.591 1.692", "O 1.985 -1.398 -2.382", "H 2.490 0.656 -0.436", "H 0.103 2.015 -1.662", "H -1.717 -1.067 -2.403", "H -0.918 -0.847 2.510", "H 0.589 1.239 2.594", "H 0.037 -2.073 1.115", "H -0.166 -3.041 -0.166", "H -1.840 -0.292 0.201", "H -0.003 1.323 -3.079", "H 0.271 -1.619 3.137", "H 1.131 1.038 1.091", "H 1.746 -2.086 -3.031", "H 2.798 -1.694 -1.932"], "saddle 4": ["O -2.318 -1.100 -1.669", "Sn -0.649 -0.278 -0.995", "O -1.261 -0.287 1.088", "O 0.282 -2.180 -0.694", "O 1.154 0.432 -0.557", "Si 2.556 -0.446 1.655", "F 2.211 1.146 1.903", "F 1.017 -0.810 2.293", "F 3.365 -0.877 3.001", "F 3.898 0.007 0.763", "O -2.208 2.213 1.331", "O -1.443 1.752 -1.171", "O 2.388 -1.852 0.711", "O -0.060 -0.283 -3.098", "H -2.951 -1.247 -0.946", "H -0.475 -0.463 1.667", "H -0.289 -2.903 -0.381", "H -3.144 2.376 1.534", "H 1.115 -2.131 -0.093", "H -0.766 -0.233 -3.769", "H -1.793 2.101 -0.298", "H -2.156 1.856 -1.827", "H -1.651 0.584 1.378", "H 1.133 1.393 -0.421", "H 3.126 -1.984 0.095", "H -1.708 2.859 1.857", "H 0.630 0.356 -3.356"], "the products' complex": ["O 1.791 -0.184 2.483", "Sn 0.244 -0.397 1.267", "O 1.404 -0.145 -0.534", "O -0.858 -0.792 3.107", "O -1.526 -0.637 0.414", "Si -1.325 2.024 -2.286", "F -2.955 2.358 -2.490", "F -1.623 0.413 -2.347", "F 0.342 1.667 -2.106", "F -0.972 2.797 -3.672", "O 1.780 -2.673 -1.299", "O 0.655 -2.551 1.120", "O -1.279 2.766 -0.790", "O -0.083 1.741 1.300", "H 2.608 -0.026 1.981", "H 1.035 0.508 -1.185", "H -0.472 -0.468 3.942", "H 1.254 -3.038 -2.029", "H -1.804 -0.554 3.116", "H -0.135 -3.112 1.218", "H 1.073 -2.797 0.245", "H -1.488 -0.474 -0.545", "H 1.606 -0.998 -1.013", "H 2.678 -3.024 -1.419", "H -2.121 3.152 -0.502", "H -0.522 2.163 0.490", "H 0.693 2.281 1.534"], "intermediate 4": ["O -1.284 2.724 0.802", "Sn -0.847 1.065 -0.197", "O -1.969 1.819 -1.915", "O -0.325 -0.477 -1.593", "O 0.585 0.276 1.103", "Si 2.102 -0.790 0.952", "F 2.977 0.344 1.830", "F 1.631 -1.560 2.375", "F 2.452 0.084 -0.494", "F 3.424 -1.790 0.723", "O -1.223 -2.452 0.933", "O -2.288 -0.241 0.370", "O 1.052 -1.903 -0.013", "O 0.885 2.097 -1.007", "H -2.100 2.617 1.319", "H -1.734 1.499 -2.806", "H 0.289 -1.151 -1.118", "H -1.198 -2.600 1.895", "H 0.131 -0.175 -2.399", "H -2.862 0.119 1.067", "H -1.730 -1.548 0.756", "H 0.305 0.363 2.029", "H -2.044 2.789 -1.972", "H -0.241 -2.299 0.601", "H 1.529 -2.670 -0.364", "H 0.823 2.385 -1.937", "H 1.661 1.477 -0.938"], "saddle 5": ["O -1.296 2.691 0.812", "Sn -0.805 1.066 -0.205", "O -1.979 1.776 -1.897", "O -0.309 -0.489 -1.559", "O 0.606 0.276 1.103", "Si 2.130 -0.794 0.940", "F 2.990 0.325 1.853", "F 1.644 -1.592 2.343", "F 2.495 0.123 -0.480", "F 3.460 -1.782 0.707", "O -1.302 -2.419 0.925", "O -2.264 -0.261 0.400", "O 1.095 -1.877 -0.057", "O 0.909 2.111 -1.011", "H -2.145 2.582 1.272", "H -1.767 1.440 -2.788", "H 0.330 -1.164 -1.061", "H -1.286 -2.578 1.884", "H 0.130 -0.202 -2.380", "H -2.832 0.076 1.115", "H -1.821 -1.354 0.708", "H 0.322 0.351 2.028", "H -2.078 2.744 -1.971", "H -0.342 -2.319 0.631", "H 1.579 -2.627 -0.436", "H 0.847 2.399 -1.941", "H 1.692 1.498 -0.937"]}, "run_times": ["search by a learned potential (OrbMol-v2) plus a model of solvation (27 atoms): 821 s on 32 vCPUs (Intel Xeon).", "convergence of saddles, with the descents to their ends, by B3LYP-D4 in C-PCM water, in PySCF, 22 runs (27 atoms): 100 to 2,516 s each on 16 vCPUs (AMD EPYC, Intel Xeon).", "relaxation of the lowest candidates by B3LYP-D4 in C-PCM water, in PySCF, 11 runs (27 atoms): 137 to 1,461 s each on 16 vCPUs (AMD EPYC).", "search by a learned potential (OrbMol-v2) plus a model of solvation, 5 runs (12 to 27 atoms): 83 to 3,909 s each on 16 vCPUs (AMD EPYC, Intel Xeon).", "vibrations by B3LYP-D4 in C-PCM water, in PySCF, 11 runs (27 atoms): 544 to 1,793 s each on 32 vCPUs (AMD EPYC, Intel Xeon).", "def2-TZVPD single points in PySCF, in four functionals in SMD water, and in ωB97M-V also in C-PCM and a vacuum, 15 runs (27 atoms): 614 to 1,542 s each on 8 vCPUs (AMD EPYC, Intel Xeon).", "relaxation of the lowest candidates by B3LYP-D4 in C-PCM water, in PySCF (12 atoms): 458 s on 8 vCPUs (AMD EPYC).", "vibrations by B3LYP-D4 in C-PCM water, in PySCF (12 atoms): 145 s on 16 vCPUs (AMD EPYC).", "relaxation of the lowest candidates by B3LYP-D4 in C-PCM water, in PySCF, 8 runs (2 to 15 atoms): 12 to 165 s each on 4 vCPUs (AMD EPYC, Intel Xeon).", "vibrations by B3LYP-D4 in C-PCM water, in PySCF, 4 runs (2 to 15 atoms): 7 to 311 s each on 4 vCPUs (AMD EPYC, Intel Xeon).", "search by a learned potential (OrbMol-v2) plus a model of solvation, 3 runs (2 to 9 atoms): 11 to 143 s each on 4 vCPUs (AMD EPYC, Intel Xeon).", "def2-TZVPD single points in PySCF, in four functionals in SMD water, and in ωB97M-V also in C-PCM and a vacuum, 5 runs (2 to 15 atoms): 11 to 291 s each on 4 vCPUs (AMD EPYC, Intel Xeon)."]}